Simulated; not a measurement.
{"formula": "Mo2C", "space_group": "Pbcn", "property": "relaxed structure and ground state", "method": {"name": "RPBE", "program": "dft", "in_general": "The crystal is relaxed with density functional theory in a plane-wave PAW code, using RPBE, a GGA functional, with spin. DFT starts from a learned potential's guess (PET-MAD or PET-OMat) where that lies near the starting structure, and from the starting structure too where the guess goes far. A few collinear magnetic orders are tried wherever a moment survives, and the relaxation keeps the starting symmetry unless such an order lowers it. All this is at 0 K, for perfectly ordered crystals, without zero-point energy, spin–orbit coupling, a Hubbard U or long-range dispersion forces."}, "structure": {"cell": {"a": 4.763, "b": 6.087, "c": 5.245}, "sites": [["Mo", "8d", 0.2468, 0.1226, 0.0799], ["C", "4c", 0, 0.3769, 0.25]], "relaxed_in": "RPBE", "starting_structure": "a calculated one from the Materials Project", "before_relaxation": {"space_group": "Pbcn", "cell": {"a": 4.729, "b": 6.053, "c": 5.21}, "sites": [["Mo", "8d", 0.2455, 0.122, 0.0795], ["C", "4c", 0, 0.3775, 0.25]]}}, "values": {"volume_Å3_per_atom": 12.67, "density_g_per_cm3": 8.91, "formation_energy_eV_per_atom": -0.116, "band_gap_eV": 0.0, "magnetic_order": "none"}, "notes_on_the_results": {"notes": ["Relaxed Mo₂C: space group Pbcn, 12 atoms in the primitive cell, 12.67 Å³ per atom, 8.91 g/cm³", "Neighbours: Mo has 3 C (1 at 2.11, 1 at 2.12 and 1 at 2.14 Å) and 12 Mo at 2.91 to 3.05 Å. C has 6 Mo (2 at 2.11, 2 at 2.12 and 2 at 2.14 Å) [CMo₆ octahedron].", "Formation energy: −0.116 eV per atom, from bcc Mo (space group Im-3m) and graphite (space group P6_3/mmc).", "Magnetism: no moments. No lower state came from starting with parallel spins.", "Band gap (RPBE): none, so it is a metal. The density of states at the Fermi level, averaged over about 0.1 eV, is 0.58 per eV per atom."]}, "run_times": {"this_calculation": ["RPBE single point, 5 runs (12 atoms): from 6 s (200 k-points, light settings) to 12 s (588 k-points) on 4 vCPUs (AMD EPYC), summing to 43 s.", "RPBE relaxation, 2 runs (12 atoms): 6 s (252 k-points, 6 steps) and 10 s (588 k-points, 4 steps) on 16 vCPUs (AMD EPYC).", "RPBE single point with band energies (12 atoms, 300 k-points, bands at 270 k-points): 7 s on 16 vCPUs (AMD EPYC).", "Together these used 9.0 vCPU-minutes."]}}